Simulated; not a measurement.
{"formula": "Li2NiNpO6", "space_group": "P1", "property": "relaxed structure and formation energy", "method": {"name": "r²SCAN+U (U = 2.4 eV on Ni)", "program": "dft", "known_error": "On oxides and halides with a U in our tests, it missed measured formation enthalpies by 0.03 eV per atom and volumes by 1% on average."}, "notes": ["A learned potential took the relaxation's first steps, and DFT finished it. No distortion of lower symmetry was looked for, except any that an order of spins or orbitals brings, so the crystal may be unstable against one.", "The values with spin–orbit coupling rest on a further run, with no atom moved and the spins started along c. All the others leave it out. With Pa to Cm we haven't tested the coupling's effect on the formation energy against measurement, and it can differ much between functionals and between programs.", "The hull is built from a list of measured and predicted phases of these elements, in the same method. Most of those were relaxed by a learned potential and then loosely by DFT, which in a few left the potential's cell as it was.", "The energies of the metals with a U, and of O₂, F₂ and Cl₂, each have a shift that is fitted to measured formation enthalpies.", "A label such as Li1 counts that element's sites, in the structure's order.", "The formation energy is relative to bcc Li, Ni's fitted energy, α-Np and O₂'s fitted energy.", "Our list of phases has no other structure of this formula, so none was compared.", "Neptunium has no stable isotope, so this crystal is radioactive.", "In our tests on oxides, the gap in r²SCAN with a U missed measured ones by 0.5 eV on average, and was about as often too wide as too narrow.", "r²SCAN+U can choose the wrong magnetic order, or give one to a crystal that really has none."], "caution": "Some of these results are doubtful; see the notes after them.", "structure": {"cell": {"a": 5.082, "b": 5.114, "c": 5.394, "alpha": 61.64, "beta": 89.45, "gamma": 61.98}, "sites": [["Li", "1a", 0, 0, 0], ["Li", "1a", 0.4475, 0.0329, 0.4804], ["Ni", "1a", 0.2574, 0.4422, 0.8565], ["Np", "1a", 0.7555, 0.4461, 0.3555], ["O", "1a", 0.0405, 0.2899, 0.1175], ["O", "1a", 0.1384, 0.3029, 0.6333], ["O", "1a", 0.3743, 0.551, 0.1079], ["O", "1a", 0.5013, 0.5715, 0.6193], ["O", "1a", 0.6572, 0.9193, 0.1313], ["O", "1a", 0.8564, 0.973, 0.6059]], "relaxed_in": "r²SCAN+U (U = 2.4 eV on Ni)", "before_relaxation": {"source": "a calculated one from the Alexandria database", "space_group": "P1", "cell": {"a": 5.173, "b": 5.207, "c": 5.488, "alpha": 61.76, "beta": 89.68, "gamma": 61.23}, "sites": [["Li", "1a", 0, 0, 0], ["Li", "1a", 0.4673, 0.0291, 0.473], ["Ni", "1a", 0.268, 0.4404, 0.8544], ["Np", "1a", 0.7691, 0.4391, 0.3572], ["O", "1a", 0.0432, 0.2904, 0.1202], ["O", "1a", 0.1462, 0.2974, 0.6258], ["O", "1a", 0.3915, 0.5444, 0.1189], ["O", "1a", 0.5242, 0.5603, 0.6187], ["O", "1a", 0.6606, 0.9203, 0.1316], ["O", "1a", 0.8773, 0.9597, 0.6108]]}}, "values": {"formation_energy_eV_per_atom": -2.14, "energy_above_hull_meV_per_atom": 114, "band_gap_eV": 0.52, "gap_is_direct": true, "least_direct_gap_eV": 0.52, "density_g_per_cm3": 6.43, "volume_Å3_per_atom": 10.47, "magnetic_order": "ferromagnetic", "kind_of_order_is_decided_in_this_method": true, "net_moment_μB_per_formula_unit": 1.0, "formation_energy_with_spin_orbit_eV_per_atom": -2.183, "band_gap_with_spin_orbit_eV": 0.46, "dimensions_of_bonding": 3, "is_polar": true, "nearest_neighbours_Å": {"Ni–O": 1.88, "Np–O": 1.91, "Li–O": 1.96}, "neighbours": {"Li1": "6 O at 1.96 to 2.57 Å [LiO₆ octahedron, uneven bonds, angles 68 to 118°]", "Li2": "6 O at 1.98 to 2.33 Å [LiO₆ octahedron, uneven bonds, angles 70 to 113°]", "Ni": "6 O (4 at 1.88 to 1.89 and 2 at 2.16 to 2.17 Å) [NiO₆ octahedron, uneven bonds, angles 87 to 94°]", "Np": "6 O at 1.91 to 2.06 Å [NpO₆ octahedron, angles 86 to 94°]", "O1 and O3": "1 Ni at 1.88 Å, 2 Li (1 at 1.96 to 1.97 and 1 at 2.22 to 2.29 Å) and 1 Np at 2.05 to 2.06 Å", "O2": "1 Ni at 1.89 Å, 2 Li at 2.02 and 2.21 Å and 1 Np at 2.06 Å", "O4": "1 Ni at 1.88 Å, 2 Li at 1.98 and 2.57 Å and 1 Np at 2.04 Å", "O5 and O6": "1 Np at 1.91 to 1.92 Å, 2 Li (1 at 2.02 to 2.03 and 1 at 2.33 to 2.34 Å) and 1 Ni at 2.16 to 2.17 Å"}, "shortest_distances_of_other_pairs_Å": {"Li–Ni": 2.85, "Li–Np": 2.95, "Li–Li": 3.58, "Ni–Np": 3.68}, "lowest_mixture_of_other_formulas": [{"formula": "Li2NpO4", "space_group": "Pnma", "share_of_atoms": 0.7, "formation_energy_eV_per_atom": -2.863, "structure_is_by_analogy": true}, {"formula": "Ni7O8", "space_group": "Fm-3m", "share_of_atoms": 0.214, "formation_energy_eV_per_atom": -1.166, "structure_is_from": "our own calculations"}, {"formula": "O2", "share_of_atoms": 0.086}], "energy_above_that_mixture_meV_per_atom": 114}, "notes_on_the_results": {"notes": ["Through its 6 O, Li1 shares a face with 1 Np, edges with 3 Ni, and corners with 6 Li (Li–O–Li 116 to 125°) and 3 Np. Through its 6 O, Li2 shares a face with 1 Ni, edges with 3 Np, and corners with 6 Li (Li–O–Li 116 to 125°) and 3 Ni. Through its 6 O, Ni shares a face with 1 Li, edges with 3 Li, and corners with 3 Li and 6 Np. Through its 6 O, Np shares a face with 1 Li, edges with 3 Li, and corners with 3 Li and 6 Ni.", "Occupations of the d shells' natural orbitals, out of 1 for each spin, with U = 2.4 eV on Ni: Ni, majority 0.99 × 3, 0.98, 0.65 and minority 0.99 × 3, 0.35, 0.18.", "The electrons with a U may settle in several states, and this is the lowest that a search found in this cell.", "The band gap is direct, at the zone-boundary point k = (0.5, 0.5, 0). Both edges of the gap belong to the majority spin. Here k is in the reciprocal axes of the conventional cell.", "Spin–orbit coupling changes the gap by at most a third, and on average narrows the direct gaps by under a third of the least one, so the bands are taken not to be inverted by it."]}, "run_times": {"relaxation_and_ground_state": ["The learned potential PET-OMat, first guess at the structure, which DFT may not use (10 atoms): 8 s on 4 vCPUs (AMD EPYC).", "r²SCAN+U single point, 15 runs (10 atoms): from 29 s (48 k-points, spin-polarised, light settings) to 92 s (80 k-points, spin-polarised) on 4 vCPUs (Intel Xeon), summing to 14 min.", "r²SCAN+U single point, 14 runs (spin-polarised): from 16 s (20 atoms, 75 k-points, light settings) to 5.8 min (40 atoms, 96 k-points) on 16 vCPUs, summing to 15 min.", "r²SCAN+U search for the lowest filling of the orbitals, 3 runs (10 atoms, 3×3×3 k-mesh, spin-polarised, light settings): 21 to 50 s each on 4 vCPUs (Intel Xeon), summing to 1.9 min.", "r²SCAN+U relaxation (10 atoms, 210 k-points, spin-polarised, 7 steps): 4.5 min on 16 vCPUs (Intel Xeon).", "r²SCAN+U single point with band energies, 3 runs (10 atoms, 384 k-points, spin-polarised): from 81 s (bands at 24 k-points) to 2.3 min (bands at 585 k-points) on 16 vCPUs (Intel Xeon), summing to 5.0 min.", "r²SCAN+U single point with band energies (10 atoms, 5×5×5 k-mesh, bands at 18 k-points, spin-polarised): 2.2 min on 4 vCPUs (Intel Xeon).", "r²SCAN+U+SOC single point with band energies, 2 runs (10 atoms, 5×5×5 k-mesh): 1.8 min (bands at 18 k-points) and 6.2 min (with a search for the band edges over many further k-points) on 16 vCPUs (Intel Xeon).", "Together these used 9.9 vCPU-hours."]}}